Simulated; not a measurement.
{"formula": "Rb4Np3S10", "space_group": "I4/mmm", "property": "magnetic ground state among collinear orders", "method": {"name": "r²SCAN+rVV10", "program": "dft", "known_error": "On compounds of Ce, Yb and the actinides in our tests, it told rightly whether a magnet has a net moment or is an antiferromagnet in 29 of 41, and gave moments to 30 of 43 that have no magnetic order."}, "notes": ["The moments are spins alone, and a site's is that within a sphere whose radius is about 0.4 of its atom's shortest bond.", "A label such as Np1 counts that element's sites, in the structure's order.", "The values with spin–orbit coupling rest on a further run, with no atom moved and the spins started along c. All the others leave it out. A small change in an actinide's spin doesn't show that the coupling matters little.", "The polarisation is averaged over about 0.1 eV.", "A partly filled 5f shell has several states in r²SCAN, and a calculation can end in one that is up to 0.1 eV per atom above the lowest, with another gap and another ranking of the magnetic orders.", "The moments on neptunium are the spins alone, without the orbital moment, which opposes the spin and is usually as large or larger. The real moments on neptunium, and their order, may be quite different, or they may vanish.", "r²SCAN+rVV10 can give a metal moments that are too large, or that the real one lacks, and can choose the wrong order."], "caution": "Some of these results are doubtful; see the notes after them.", "structure": {"cell": {"a": 5.163, "c": 36.883}, "sites": [["Rb", "4e", 0, 0, 0.2971], ["Rb", "4e", 0, 0, 0.4301], ["Np", "2a", 0, 0, 0], ["Np", "4e", 0, 0, 0.1402], ["S", "4c", 0, 0.5, 0], ["S", "4e", 0, 0, 0.0721], ["S", "4e", 0, 0, 0.2064], ["S", "8g", 0, 0.5, 0.139]], "relaxed_in": "r²SCAN+rVV10", "starting_structure": "a calculated one from the Alexandria database"}, "values": {"magnetic_order": "ferromagnetic", "kind_of_order_is_decided_in_this_method": false, "net_moment_μB_per_formula_unit": 5.0, "magnetisation_T": 0.12, "site_moments_μB": {"Np1": 2.6, "Np2": 1.87, "S1": -0.18, "S2": -0.17, "S3": -0.17, "S4": -0.17}, "spin_polarisation_at_fermi_level_percent": 100, "whole_band_gap_of_the_insulating_spin_eV": 1.24, "with_spin_orbit": {"sizes_of_spin_moments_μB": {"Np": {"from": 1.69, "to": 2.39}, "S": 0.15}, "net_spin_moment_μB_per_formula_unit": 4.7}, "without_it_on_the_same_k_points": {"sizes_of_spin_moments_μB": {"Np": {"from": 1.88, "to": 2.6}, "S": 0.17}, "net_spin_moment_μB_per_formula_unit": 5.0}, "list_of_orders_from_another_structure_or_filling": [{"order": "spins opposed in half of the Np1–Np1 pairs at 5.16 Å, half of the Np2–Np2 pairs at 5.16 Å, none of the Np1–Np2 pairs at 5.16 Å and half of the Np2–Np2 pairs at 8.89 Å", "energy_meV_per_magnetic_atom": -11.2}, {"order": "spins opposed in half of the Np1–Np1 pairs at 5.16 Å, half of the Np2–Np2 pairs at 5.16 Å, all of the Np1–Np2 pairs at 5.16 Å and half of the Np2–Np2 pairs at 8.89 Å", "energy_meV_per_magnetic_atom": -0.3}, {"order": "parallel spins", "energy_meV_per_magnetic_atom": 0}, {"order": "spins opposed in all of the Np1–Np1 pairs at 5.16 Å, all of the Np2–Np2 pairs at 5.16 Å, all of the Np1–Np2 pairs at 5.16 Å and half of the Np2–Np2 pairs at 8.89 Å", "energy_meV_per_magnetic_atom": 104}]}, "ground_state": {"method": "r²SCAN+rVV10", "program": "dft", "energy_above_hull_meV_per_atom": 120}, "notes_on_the_results": {"notes": ["By their coarse meshes of k-points, the list's energies can be several meV off.", "The runs in the list of orders had another structure, spin state or filling of the orbitals than the ground state, so their energies don't measure the coupling of its spins.", "The magnetic order is undecided, since an order that lay near or below parallel spins in rougher runs has no final run on this structure. The values are for the lowest that has one. The pairs that S bridges at over 140° are Np–S–Np at 5.17 Å (178 to 180°).", "This is the lowest state found from ten collinear starts. The list's distances and energies, per Np, are from rougher runs with fewer k-points, on the structure to which parallel spins first relaxed. With the two compared states relaxed and with the full k-points, the best other state (spins opposed in none of the Np1–Np1 pairs at 5.16 Å, none of Np2–Np2 at 5.16 Å, half of Np1–Np2 at 5.16 Å and all of Np2–Np2 at 8.89 Å) lies 5.8 meV per Np higher. The list leaves out further states, from +0.2 up.", "Parallel spins gain 57 meV per Np by a distortion that changes the crystal's symmetry, to which an opposed order led. Much of that gain may come from another filling of the f orbitals, and not from the atoms' moves.", "Another order, which lay 11.2 meV per Np below parallel spins in the rougher runs, has no final run on this state's structure. So their lead may be smaller.", "It is a half-metal, with its gap in the minority spin. r²SCAN puts the filled 5f levels of neptunium too high and the empty ones too low, which can close a gap, and then makes its magnetic order and spin polarisation unreliable."]}}